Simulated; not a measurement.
{"formula": "SrEuH2Br2", "space_group": "P4mm", "property": "Bader charges", "method": {"name": "r²SCAN, with Bader's analysis of the density", "program": "our DFT code", "known_error": "In our tests on over 100 crystals, our DFT code's and VASP's mean charges of an element differed by 0.01 e in the median, and by about 0.3 e at most, in perchlorates, where our DFT code's match a calculation with all the electrons."}, "notes": ["A Bader charge is not an oxidation state: in a salt it's usually smaller, and in an alloy it also counts how the atoms share the space.", "Our own script averages the atoms' charges, and gives any maximum of the density on a bond between two like atoms of a non-metal or metalloid to those atoms.", "The remaining notes are on the crystal's structure and ground state.", "r²SCAN can make the volume of a compound of divalent Eu 5% too small.", "r²SCAN puts europium's filled 4f states too high, so the real gap may be much wider than r²SCAN's.", "r²SCAN can choose the wrong magnetic order, or give one to a crystal that really has none."], "caution": "The crystal's structure or ground state is in some doubt; see the notes after the results.", "structure": {"cell": {"a": 4.18, "c": 7.31}, "sites": [["Sr", "1a", 0, 0, 0], ["Eu", "1b", 0.5, 0.5, 0.3721], ["H", "2c", 0.5, 0, 0.1894], ["Br", "1a", 0, 0, 0.5305], ["Br", "1b", 0.5, 0.5, 0.8368]], "relaxed_in": "r²SCAN", "starting_structure": "a calculated one from the Open Quantum Materials Database"}, "values": {"mean_charges_e": {"Sr": 1.55, "Eu": 1.49, "H": -0.72, "Br": -0.8}, "mean_basin_volumes_Å3": {"Sr": 18.5, "Eu": 20.3, "H": 11.0, "Br": 33.4}}, "ground_state": {"method": "r²SCAN", "program": "our DFT code", "energy_above_hull_meV_per_atom": 2, "magnetic_order": "ferromagnetic", "kind_of_order_is_decided_in_this_method": false}, "notes_on_the_results": {"notes": ["The remaining notes are on the crystal's structure and ground state.", "The magnetic order is undecided, since the lowest states are too close to rank with confidence.", "The gap depends on the order: in r²SCAN and on the same k-points, another state, with opposed spins and no net moment, has a gap that is 0.08 eV wider."]}, "run_times": {"this_property": ["Our DFT code, r²SCAN single point with Bader charges (6 atoms, 400 k-points, spin-polarised): 35 s on 4 vCPUs (AMD EPYC)."]}}